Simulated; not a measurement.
{"formula": "Co2SiO4", "space_group": "Imma", "property": "relaxed structure and formation energy", "method": {"name": "r²SCAN+U (U = 2.3 eV on Co)", "program": "dft", "known_error": "On oxides and halides with a U in our tests, it missed measured formation enthalpies by 0.03 eV per atom and volumes by 1% on average. Its competing phases and elements may have used any of our builds. Put on one zero, their energies agreed within 0.13 meV per atom in nine of ten, but about one magnetic run in fifty ended in another state."}, "notes": ["A learned potential took the relaxation's first steps, and DFT finished it. No distortion of lower symmetry was looked for, except any that an order of spins or orbitals brings, so the crystal may be unstable against one.", "The hull is built from a list of measured and predicted phases of these elements, in the same method. Most of those were relaxed by a learned potential and then loosely by DFT, which in a few left the potential's cell as it was.", "The energies of the metals with a U, and of O₂, F₂ and Cl₂, each have a shift that is fitted to measured formation enthalpies.", "A label such as Co1 counts that element's sites, in the structure's order.", "The measured crystal that matches it was made under high pressure, and may be only metastable at normal pressure.", "The formation energy is relative to Co's fitted energy, diamond Si and O₂'s fitted energy.", "A real form can lie above another if it is made at high pressure or temperature. DFT can also misrank two forms, as r²SCAN puts rutile above anatase, and hcp Co above bcc.", "Its gap is called direct or indirect in the zone of the magnetic cell, which is twice as large as the crystal's primitive cell and folds its bands.", "In our tests on oxides, the gap in r²SCAN with a U missed measured ones by 0.5 eV on average, and was about as often too wide as too narrow.", "r²SCAN+U can choose the wrong magnetic order, or give one to a crystal that really has none."], "caution": "Some of these results are doubtful; see the notes after them.", "values": {"formation_energy_eV_per_atom": -2.051, "energy_above_hull_meV_per_atom": 23, "band_gap_eV": 2.73, "gap_is_direct": true, "least_direct_gap_eV": 2.73, "density_g_per_cm3": 5.03, "volume_Å3_per_atom": 9.89, "magnetic_order": "antiferromagnetic", "kind_of_order_is_decided_in_this_method": true, "net_moment_μB_per_formula_unit": 0.0, "dimensions_of_bonding": 3, "is_polar": false, "nearest_neighbours_Å": {"Si–O": 1.63, "Co–O": 2.05}, "neighbours": {"Co1, Co2 and Co3": "6 O at 2.05 to 2.15 Å [CoO₆ octahedron, angles 84 to 96°]", "Si": "4 O (1 at 1.63, 2 at 1.64 and 1 at 1.70 Å) [SiO₄ tetrahedron, angles 105 to 112°]", "O1": "2 Si at 1.70 Å (122° apart) and 1 Co at 2.15 Å", "O2": "5 Co (1 at 2.05 and 4 at 2.06 Å)", "O3 and O4": "1 Si at 1.63 to 1.64 Å and 3 Co at 2.08 to 2.15 Å"}, "shortest_distances_of_other_pairs_Å": {"Co–Co": 2.88, "Si–Si": 2.97, "Co–Si": 3.32}, "lowest_mixture_of_other_formulas": [{"formula": "CoSiO3", "space_group": "Pbca", "share_of_atoms": 0.714, "formation_energy_eV_per_atom": -2.382, "structure_is_from": "the Materials Project"}, {"formula": "CoO", "space_group": "P6_3mc", "share_of_atoms": 0.286, "formation_energy_eV_per_atom": -1.233, "structure_is_from": "the Materials Project"}], "energy_above_that_mixture_meV_per_atom": 2}, "measured": ["Measured at an unlisted temperature: a = 5.753 Å, b = 11.524 Å and c = 8.340 Å (Morimoto et al., American Mineralogist 59, 475, 1974; COD 9000393). That crystal was made under high pressure. The relaxed volume is 0.2% larger. In the measured cell, the relaxed fractional coordinates put every atom within 0.02 Å of its measured place.", "Measured: density 5.05 g/cm³ (beta (modified spinel)).", "Measured: density 5.044 g/cm³ (beta (modified spinel), from unit cell).", "Measured on Co2SiO4 (Pnma): formation enthalpy -1408 kJ/mol (298 K).", "Measured on Co2SiO4 (orthorhombic, Pnma): formation enthalpy -1411 kJ/mol.", "Measured on Co2SiO4 (Pnma): formation enthalpy -353 kcal/mol (single crystal, 298 K).", "Measured: volume 9.87 Å³/atom (diffraction)."], "structure": {"cell": {"a": 5.762, "b": 11.542, "c": 8.33}, "sites": [["Co", "4a", 0, 0, 0], ["Co", "4e", 0, 0.25, 0.0274], ["Co", "8g", 0.25, 0.624, 0.25], ["Si", "8h", 0, 0.1214, 0.3837], ["O", "4e", 0, 0.25, 0.2854], ["O", "4e", 0, 0.25, 0.7813], ["O", "8h", 0, 0.014, 0.2562], ["O", "16j", 0.2353, 0.1229, 0.4934]], "relaxed_in": "r²SCAN+U (U = 2.3 eV on Co)", "before_relaxation": {"source": "a measured one from the Crystallography Open Database", "space_group": "Imma", "cell": {"a": 5.753, "b": 11.524, "c": 8.34}, "sites": [["Co", "4a", 0, 0, 0], ["Co", "4e", 0, 0.25, 0.0286], ["Co", "8g", 0.25, 0.6241, 0.25], ["Si", "8h", 0, 0.1211, 0.3831], ["O", "4e", 0, 0.25, 0.2846], ["O", "4e", 0, 0.25, 0.7825], ["O", "8h", 0, 0.0141, 0.2567], ["O", "16j", 0.2337, 0.1227, 0.4917]]}}, "notes_on_the_results": {"notes": ["Through their 6 O, Co1 and Co2 each share edges with 6 Co, and corners with 6 Si. Through its 6 O, Co3 shares edges with 7 Co, and corners with 2 Co (Co–O–Co 166°) and 4 Si. Through its 4 O, Si shares corners with 10 Co and 1 Si (Si–O–Si 122°).", "The crystal lies 23 meV per atom above another structure of this formula, one from the Materials Project in space group Pnma. That structure has a formation energy of −2.074 eV per atom and 10.6 Å³ per atom, and is listed with 28 atoms in its primitive cell. On its own mesh of k-points, that structure's gap is 3.0 eV in r²SCAN+U (a full calculation may find another magnetic order, and a gap that differs by about 1 eV).", "The CoO in the mixture lies 4 meV per atom below its usual form, which is in space group Fm-3m (COD 1533087).", "Occupations of the d shells' natural orbitals, out of 1 for each spin, with U = 2.3 eV on Co: Co1, majority 1.00 × 5 and minority 0.99 × 2, 0.12, 0.11, 0.05; Co2, majority 1.00 × 5 and minority 0.99 × 2, 0.13, 0.10, 0.04; Co3, majority 1.00 × 4, 0.99 and minority 0.99 × 2, 0.13, 0.11, 0.05.", "The electrons with a U may settle in several states, and this is the lowest that a search found in this cell. The orbitals with a U have less symmetry than the starting structure, and the atoms were free to follow."]}, "run_times": {"relaxation_and_ground_state": ["The learned potential PET-OMat, first guess at the structure, which DFT may not use (28 atoms): 16 s on 4 vCPUs (Intel Xeon).", "r²SCAN+U single point, 4 runs (28 atoms): from 26 s (36 k-points, light settings) to 50 s (32 k-points, spin-polarised) on 4 vCPUs (AMD EPYC), summing to 2.4 min.", "r²SCAN+U single point, 45 runs (spin-polarised): from 14 s (28 atoms, 36 k-points, light settings) to 40 s (56 atoms, 16 k-points, light settings) on 16 vCPUs, summing to 16 min.", "r²SCAN+U search for the lowest filling of the orbitals, 3 runs (spin-polarised, light settings): from 82 s (56 atoms, 4 k-points) to 22 min (28 atoms, 12 k-points) on 4 vCPUs (AMD EPYC), summing to 44 min.", "r²SCAN+U relaxation, 6 runs (spin-polarised): from 31 s (28 atoms, 36 k-points, 3 steps) to 4.4 min (28 atoms, 168 k-points, 5 steps) on 16 vCPUs, summing to 11 min.", "r²SCAN+U single point with band energies, 2 runs (56 atoms, 84 k-points, spin-polarised): 3.2 min (bands at 52 k-points) and 3.3 min (bands at 76 k-points) on 16 vCPUs (AMD EPYC).", "Together these used 12 vCPU-hours."]}}